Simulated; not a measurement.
{"material": "amorphous B₂Ti₂O₇ on GaN", "family": "amorphous insulators on GaN and silicon carbide", "design": {"channel": "GaN", "host": "B", "guest": "Ti", "share": 0.5, "nitrogen": 0}, "what": "one periodic stack of amorphous B₂Ti₂O₇ and GaN(0001), with two interfaces", "formula": "Ga120Ti22B22H18N120O86", "method": "Quenched from the melt with the learned potential PET-MAD, and partly relaxed in r²SCAN with the channel's inner planes held. The barriers use this stack's line-up, HSE06 edges for the channel, and dielectric-dependent PBE0 edges for the vibrating glass. The channel is two mirrored halves, whose backs are capped with hydrogen and face each other across a gap.", "check_against_measurements": {"summary": "Barriers for holes were compared with 18 photoemission values from three groups, mostly of simple oxides on GaN. A change of insulator within one group's values was 0.63 eV off, against 1.03 eV for predicting no change, but among the metal oxides alone it was hardly better than predicting no change. Barriers for electrons failed the same check (1.6 eV off, no better than no change), and oxynitrides, the interface's own dipole and the other properties are unchecked.", "properties": {"barrier for holes": {"bar": "missed, with an error in a change of 0.63 eV, where 0.5 was allowed and predicting no change gives 1.03", "least_change_taken_as_resolved": "0.65 eV"}}, "failed": {"barrier for electrons": "an error in a change of 1.63 eV, against a bar of 0.50 and 1.60 for predicting no change"}}, "known_limit": "Against 12 measured cases on GaN and SiC, ten of this method's conduction edges were within about 0.8 eV, as often high as low. MgO's was about 3 eV too low, and that of an oxide of Al and Ti 1.5 eV too high. So a change in the barrier for electrons between insulators was no better than predicting none.", "caveats": ["By our own rule, a cell is partly crystallised if its cations' strongest Bragg peak is over half a perfect crystal's. Glassy ones have 0.15 to 0.4 of it, and some lie between.", "The hybrid's gaps of these glasses can miss those of real films by about 2 eV either way. Silica's is 9.9 eV against a measured 8.9 (Afanas'ev and Stesmans, 2000), and MgO's barriers on GaN are 2.3 eV for holes and 0.1 for electrons, against a measured 1.2 and 2.8 (Supardan and colleagues, 2019)."], "against_photoemission": "This very pair wasn't compared. In the check's TiO₂ on GaN, the insulator's conduction edge over the channel's valence edge is 0.53 eV above one group's measured value, and the barrier for holes is 0.34 eV above one group's measured value. This design may miss by another amount.", "quench_ps": 13.8, "partly_crystallised": false, "strongest_bragg_peak_of_the_cations": 0.18, "barriers_ev": {"electrons": 1.223, "holes": 1.795}, "r2scan_gap_at_one_k_point_ev": 2.305, "largest_force_left_ev_angstrom": 0.131, "structure_from_learned_potential": {"lattice_angstrom": [[9.567, 5.524, 0.0], [-9.567, 5.524, 0.0], [0.0, 0.0, 47.404]], "sites_fractional": [["Ga", 0.9949, 0.4914, 0.5926], ["Ga", 0.1722, 0.8266, 0.5924], ["Ga", 0.9974, 0.9892, 0.5947], ["Ga", 0.1611, 0.3241, 0.5916], ["Ga", 0.3308, 0.6559, 0.5919], ["Ga", 0.3336, 0.1601, 0.5914], ["Ga", 0.4978, 0.4891, 0.5886], ["Ga", 0.6776, 0.8265, 0.5946], ["Ga", 0.5052, 0.9953, 0.5917], ["Ga", 0.664, 0.3286, 0.5919], ["Ga", 0.8341, 0.6608, 0.5899], ["Ga", 0.831, 0.1643, 0.5904], ["N", 0.1638, 0.6561, 0.5788], ["N", 0.3368, 0.9942, 0.579], ["N", 0.1638, 0.1572, 0.5794], ["N", 0.3293, 0.4885, 0.5774], ["N", 0.5012, 0.8244, 0.5795], ["N", 0.4982, 0.3239, 0.5771], ["N", 0.6658, 0.6592, 0.5781], ["N", 0.833, 0.9995, 0.5783], ["N", 0.6657, 0.1654, 0.5776], ["N", 0.8312, 0.4923, 0.5775], ["N", 0.0063, 0.8279, 0.5785], ["N", 0.9979, 0.3293, 0.5777], ["Ga", 0.1659, 0.6649, 0.5375], ["Ga", 0.3339, 0.999, 0.5375], ["Ga", 0.1656, 0.1648, 0.5378], ["Ga", 0.3321, 0.4985, 0.5367], ["Ga", 0.5006, 0.8319, 0.5381], ["Ga", 0.5001, 0.3317, 0.5365], ["Ga", 0.6669, 0.667, 0.537], ["Ga", 0.8332, 0.9996, 0.5375], ["Ga", 0.6666, 0.1668, 0.5369], ["Ga", 0.8332, 0.4986, 0.5369], ["Ga", 0.0016, 0.8336, 0.5376], ["Ga", 0.9996, 0.3332, 0.5369], ["N", 0.0, 0.5, 0.5236], ["N", 0.1667, 0.8333, 0.5236], ["N", 0.0, 0.0, 0.5236], ["N", 0.1667, 0.3333, 0.5236], ["N", 0.3333, 0.6667, 0.5236], ["N", 0.3333, 0.1667, 0.5236], ["N", 0.5, 0.5, 0.5236], ["N", 0.6667, 0.8333, 0.5236], ["N", 0.5, 0.0, 0.5236], ["N", 0.6667, 0.3333, 0.5236], ["N", 0.8333, 0.6667, 0.5236], ["N", 0.8333, 0.1667, 0.5236], ["Ga", 0.0, 0.5, 0.4823], ["Ga", 0.1667, 0.8333, 0.4823], ["Ga", 0.0, 0.0, 0.4823], ["Ga", 0.1667, 0.3333, 0.4823], ["Ga", 0.3333, 0.6667, 0.4823], ["Ga", 0.3333, 0.1667, 0.4823], ["Ga", 0.5, 0.5, 0.4823], ["Ga", 0.6667, 0.8333, 0.4823], ["Ga", 0.5, 0.0, 0.4823], ["Ga", 0.6667, 0.3333, 0.4823], ["Ga", 0.8333, 0.6667, 0.4823], ["Ga", 0.8333, 0.1667, 0.4823], ["N", 0.1667, 0.6667, 0.4688], ["N", 0.3333, 1.0, 0.4688], ["N", 0.1667, 0.1667, 0.4688], ["N", 0.3333, 0.5, 0.4688], ["N", 0.5, 0.8333, 0.4688], ["N", 0.5, 0.3333, 0.4688], ["N", 0.6667, 0.6667, 0.4688], ["N", 0.8333, 1.0, 0.4688], ["N", 0.6667, 0.1667, 0.4688], ["N", 0.8333, 0.5, 0.4688], ["N", 0.0, 0.8333, 0.4688], ["N", 1.0, 0.3333, 0.4688], ["Ga", 0.1667, 0.6667, 0.4275], ["Ga", 0.3333, 1.0, 0.4275], ["Ga", 0.1667, 0.1667, 0.4275], ["Ga", 0.3333, 0.5, 0.4275], ["Ga", 0.5, 0.8333, 0.4275], ["Ga", 0.5, 0.3333, 0.4275], ["Ga", 0.6667, 0.6667, 0.4275], ["Ga", 0.8333, 1.0, 0.4275], ["Ga", 0.6667, 0.1667, 0.4275], ["Ga", 0.8333, 0.5, 0.4275], ["Ga", 0.0, 0.8333, 0.4275], ["Ga", 1.0, 0.3333, 0.4275], ["N", 0.0, 0.5, 0.414], ["N", 0.1667, 0.8333, 0.414], ["N", 0.0, 0.0, 0.414], ["N", 0.1667, 0.3333, 0.414], ["N", 0.3333, 0.6667, 0.414], ["N", 0.3333, 0.1667, 0.414], ["N", 0.5, 0.5, 0.414], ["N", 0.6667, 0.8333, 0.414], ["N", 0.5, 0.0, 0.414], ["N", 0.6667, 0.3333, 0.414], ["N", 0.8333, 0.6667, 0.414], ["N", 0.8333, 0.1667, 0.414], ["Ga", 0.0, 0.5, 0.3727], ["Ga", 0.1667, 0.8333, 0.3727], ["Ga", 0.0, 0.0, 0.3727], ["Ga", 0.1667, 0.3333, 0.3727], ["Ga", 0.3333, 0.6667, 0.3727], ["Ga", 0.3333, 0.1667, 0.3727], ["Ga", 0.5, 0.5, 0.3727], ["Ga", 0.6667, 0.8333, 0.3727], ["Ga", 0.5, 0.0, 0.3727], ["Ga", 0.6667, 0.3333, 0.3727], ["Ga", 0.8333, 0.6667, 0.3727], ["Ga", 0.8333, 0.1667, 0.3727], ["N", 0.1667, 0.6667, 0.3592], ["N", 0.3333, 1.0, 0.3592], ["N", 0.1667, 0.1667, 0.3592], ["N", 0.3333, 0.5, 0.3592], ["N", 0.5, 0.8333, 0.3592], ["N", 0.5, 0.3333, 0.3592], ["N", 0.6667, 0.6667, 0.3592], ["N", 0.8333, 1.0, 0.3592], ["N", 0.6667, 0.1667, 0.3592], ["N", 0.8333, 0.5, 0.3592], ["N", 0.0, 0.8333, 0.3592], ["N", 1.0, 0.3333, 0.3592], ["H", 0.3333, 1.0, 0.3377], ["H", 0.1667, 0.1667, 0.3377], ["H", 0.3333, 0.5, 0.3377], ["H", 0.5, 0.8333, 0.3377], ["H", 0.6667, 0.6667, 0.3377], ["H", 0.6667, 0.1667, 0.3377], ["H", 0.8333, 0.5, 0.3377], ["H", 0.0, 0.8333, 0.3377], ["H", 1.0, 0.3333, 0.3377], ["Ga", 0.9998, 0.4972, 0.0002], ["Ga", 0.1673, 0.8368, 0.001], ["Ga", 0.9979, 0.9976, 0.9983], ["Ga", 0.1627, 0.3366, 0.9995], ["Ga", 0.3324, 0.6713, 0.0004], ["Ga", 0.3361, 0.1748, 0.9983], ["Ga", 0.5055, 0.5162, 0.002], ["Ga", 0.6567, 0.8194, 0.0017], ["Ga", 0.4968, 0.0022, 0.9991], ["Ga", 0.6668, 0.3359, 0.0009], ["Ga", 0.8416, 0.666, 0.0019], ["Ga", 0.8268, 0.1653, 0.9998], ["N", 0.1654, 0.6668, 0.0137], ["N", 0.3322, 0.006, 0.0132], ["N", 0.1647, 0.1689, 0.0115], ["N", 0.3325, 0.5031, 0.0134], ["N", 0.4998, 0.8371, 0.0139], ["N", 0.5005, 0.3432, 0.0133], ["N", 0.6779, 0.6678, 0.0157], ["N", 0.8268, 0.9944, 0.0114], ["N", 0.6606, 0.166, 0.0139], ["N", 0.8358, 0.4966, 0.0146], ["N", 0.0029, 0.837, 0.0145], ["N", 0.9945, 0.3294, 0.014], ["Ga", 0.1664, 0.6665, 0.0548], ["Ga", 0.3335, 0.0012, 0.0544], ["Ga", 0.1666, 0.1668, 0.0536], ["Ga", 0.3328, 0.5001, 0.0548], ["Ga", 0.4999, 0.8345, 0.0549], ["Ga", 0.4999, 0.3343, 0.0546], ["Ga", 0.6685, 0.6667, 0.0561], ["Ga", 0.8331, 0.9995, 0.0539], ["Ga", 0.6656, 0.1663, 0.0547], ["Ga", 0.8338, 0.4991, 0.0552], ["Ga", 0.0008, 0.8343, 0.055], ["Ga", 0.9991, 0.3329, 0.0548], ["N", 0.0, 0.5, 0.0683], ["N", 0.1667, 0.8333, 0.0683], ["N", 0.0, 0.0, 0.0683], ["N", 0.1667, 0.3333, 0.0683], ["N", 0.3333, 0.6667, 0.0683], ["N", 0.3333, 0.1667, 0.0683], ["N", 0.5, 0.5, 0.0683], ["N", 0.6667, 0.8333, 0.0683], ["N", 0.5, 0.0, 0.0683], ["N", 0.6667, 0.3333, 0.0683], ["N", 0.8333, 0.6667, 0.0683], ["N", 0.8333, 0.1667, 0.0683], ["Ga", 0.0, 0.5, 0.1096], ["Ga", 0.1667, 0.8333, 0.1096], ["Ga", 0.0, 0.0, 0.1096], ["Ga", 0.1667, 0.3333, 0.1096], ["Ga", 0.3333, 0.6667, 0.1096], ["Ga", 0.3333, 0.1667, 0.1096], ["Ga", 0.5, 0.5, 0.1096], ["Ga", 0.6667, 0.8333, 0.1096], ["Ga", 0.5, 0.0, 0.1096], ["Ga", 0.6667, 0.3333, 0.1096], ["Ga", 0.8333, 0.6667, 0.1096], ["Ga", 0.8333, 0.1667, 0.1096], ["N", 0.1667, 0.6667, 0.1231], ["N", 0.3333, 1.0, 0.1231], ["N", 0.1667, 0.1667, 0.1231], ["N", 0.3333, 0.5, 0.1231], ["N", 0.5, 0.8333, 0.1231], ["N", 0.5, 0.3333, 0.1231], ["N", 0.6667, 0.6667, 0.1231], ["N", 0.8333, 1.0, 0.1231], ["N", 0.6667, 0.1667, 0.1231], ["N", 0.8333, 0.5, 0.1231], ["N", 0.0, 0.8333, 0.1231], ["N", 1.0, 0.3333, 0.1231], ["Ga", 0.1667, 0.6667, 0.1644], ["Ga", 0.3333, 1.0, 0.1644], ["Ga", 0.1667, 0.1667, 0.1644], ["Ga", 0.3333, 0.5, 0.1644], ["Ga", 0.5, 0.8333, 0.1644], ["Ga", 0.5, 0.3333, 0.1644], ["Ga", 0.6667, 0.6667, 0.1644], ["Ga", 0.8333, 1.0, 0.1644], ["Ga", 0.6667, 0.1667, 0.1644], ["Ga", 0.8333, 0.5, 0.1644], ["Ga", 0.0, 0.8333, 0.1644], ["Ga", 1.0, 0.3333, 0.1644], ["N", 0.0, 0.5, 0.1779], ["N", 0.1667, 0.8333, 0.1779], ["N", 0.0, 0.0, 0.1779], ["N", 0.1667, 0.3333, 0.1779], ["N", 0.3333, 0.6667, 0.1779], ["N", 0.3333, 0.1667, 0.1779], ["N", 0.5, 0.5, 0.1779], ["N", 0.6667, 0.8333, 0.1779], ["N", 0.5, 0.0, 0.1779], ["N", 0.6667, 0.3333, 0.1779], ["N", 0.8333, 0.6667, 0.1779], ["N", 0.8333, 0.1667, 0.1779], ["Ga", 0.0, 0.5, 0.2192], ["Ga", 0.1667, 0.8333, 0.2192], ["Ga", 0.0, 0.0, 0.2192], ["Ga", 0.1667, 0.3333, 0.2192], ["Ga", 0.3333, 0.6667, 0.2192], ["Ga", 0.3333, 0.1667, 0.2192], ["Ga", 0.5, 0.5, 0.2192], ["Ga", 0.6667, 0.8333, 0.2192], ["Ga", 0.5, 0.0, 0.2192], ["Ga", 0.6667, 0.3333, 0.2192], ["Ga", 0.8333, 0.6667, 0.2192], ["Ga", 0.8333, 0.1667, 0.2192], ["N", 0.1667, 0.6667, 0.2327], ["N", 0.3333, 1.0, 0.2327], ["N", 0.1667, 0.1667, 0.2327], ["N", 0.3333, 0.5, 0.2327], ["N", 0.5, 0.8333, 0.2327], ["N", 0.5, 0.3333, 0.2327], ["N", 0.6667, 0.6667, 0.2327], ["N", 0.8333, 1.0, 0.2327], ["N", 0.6667, 0.1667, 0.2327], ["N", 0.8333, 0.5, 0.2327], ["N", 0.0, 0.8333, 0.2327], ["N", 1.0, 0.3333, 0.2327], ["H", 0.3333, 1.0, 0.2542], ["H", 0.1667, 0.1667, 0.2542], ["H", 0.3333, 0.5, 0.2542], ["H", 0.5, 0.8333, 0.2542], ["H", 0.6667, 0.6667, 0.2542], ["H", 0.6667, 0.1667, 0.2542], ["H", 0.8333, 0.5, 0.2542], ["H", 0.0, 0.8333, 0.2542], ["H", 1.0, 0.3333, 0.2542], ["O", 0.9112, 0.2458, 0.7921], ["O", 0.8806, 0.6498, 0.965], ["O", 0.9496, 0.7116, 0.9104], ["Ti", 0.8925, 0.8492, 0.7188], ["Ti", 0.0696, 0.6671, 0.752], ["B", 0.8121, 0.1176, 0.9393], ["B", 0.5928, 0.068, 0.9133], ["O", 0.167, 0.8135, 0.9619], ["O", 0.0985, 0.28, 0.6286], ["O", 0.2627, 0.9676, 0.6662], ["Ti", 0.6679, 0.2665, 0.7078], ["B", 0.8604, 0.7227, 0.7766], ["O", 0.1756, 0.3391, 0.7132], ["B", 0.2377, 0.0699, 0.6488], ["O", 0.5904, 0.754, 0.6312], ["O", 0.2902, 0.5904, 0.705], ["O", 0.9831, 0.1821, 0.7505], ["Ti", 0.4352, 0.5759, 0.648], ["B", 0.4496, 0.0161, 0.7941], ["O", 0.2534, 0.1713, 0.6712], ["O", 0.3592, 0.0052, 0.8536], ["O", 0.2734, 0.3021, 0.8305], ["O", 0.9782, 0.6666, 0.6708], ["O", 0.1425, 0.413, 0.818], ["O", 0.9523, 0.7001, 0.7208], ["Ti", 0.4925, 0.6442, 0.7156], ["O", 0.6617, 0.3501, 0.9627], ["O", 0.7596, 0.6376, 0.7955], ["O", 0.0773, 0.0137, 0.7154], ["O", 0.8046, 0.1564, 0.6306], ["O", 0.4783, 0.458, 0.6277], ["O", 0.8426, 0.8003, 0.7567], ["B", 0.0079, 0.6693, 0.6979], ["O", 0.3073, 0.5885, 0.629], ["B", 0.0012, 0.2108, 0.7781], ["B", 0.6092, 0.8225, 0.6567], ["O", 0.3847, 0.2305, 0.884], ["O", 0.7416, 0.7002, 0.8942], ["O", 0.0498, 0.5147, 0.7694], ["Ti", 0.6705, 0.9793, 0.7304], ["O", 0.4374, 0.5116, 0.7433], ["O", 0.5722, 0.1241, 0.8035], ["B", 0.3256, 0.9212, 0.7484], ["Ti", 0.5245, 0.294, 0.9387], ["O", 0.8773, 0.8352, 0.6791], ["B", 0.679, 0.0451, 0.6401], ["O", 0.553, 0.6748, 0.9716], ["O", 0.4903, 0.2197, 0.6879], ["O", 0.3422, 0.2132, 0.7338], ["Ti", 0.3274, 0.8655, 0.9357], ["Ti", 0.0143, 0.6715, 0.9423], ["B", 0.1022, 0.4435, 0.9478], ["O", 0.808, 0.3622, 0.6832], ["O", 0.5524, 0.0073, 0.6293], ["O", 0.6635, 0.4958, 0.6739], ["O", 0.6696, 0.6547, 0.7104], ["O", 0.5688, 0.1817, 0.9119], ["O", 0.2511, 0.7856, 0.7571], ["O", 0.2864, 0.7656, 0.6738], ["O", 0.1093, 0.639, 0.7085], ["Ti", 0.5599, 0.5969, 0.904], ["Ti", 0.3872, 0.0666, 0.8898], ["O", 0.354, 0.6991, 0.9611], ["O", 0.2645, 0.7639, 0.8513], ["B", 0.946, 0.9884, 0.9372], ["O", 0.9531, 0.1797, 0.6821], ["O", 0.356, 0.1651, 0.6307], ["O", 0.9878, 0.9529, 0.9611], ["Ti", 0.4788, 0.376, 0.7477], ["O", 0.407, 0.4468, 0.6776], ["B", 0.1753, 0.3099, 0.8145], ["O", 0.1198, 0.4461, 0.6746], ["Ti", 0.6778, 0.4565, 0.8073], ["Ti", 0.0263, 0.1562, 0.7144], ["B", 0.2304, 0.6685, 0.6937], ["O", 0.5262, 0.7273, 0.6767], ["O", 0.1563, 0.3792, 0.9627], ["O", 0.109, 0.2135, 0.7931], ["O", 0.6883, 0.9607, 0.6607], ["O", 0.9175, 0.9108, 0.9132], ["O", 0.8501, 0.6359, 0.6282], ["Ti", 0.9425, 0.8171, 0.6471], ["Ti", 0.2968, 0.0954, 0.7041], ["O", 0.8536, 0.8682, 0.621], ["Ti", 0.414, 0.3573, 0.8564], ["O", 0.8018, 0.39, 0.8036], ["O", 0.0516, 0.5876, 0.8311], ["O", 0.1839, 0.6904, 0.9168], ["O", 0.9858, 0.723, 0.777], ["B", 0.2509, 0.8445, 0.6557], ["O", 0.0269, 0.5049, 0.9599], ["O", 0.1284, 0.5493, 0.8748], ["O", 0.4562, 0.9781, 0.961], ["O", 0.2646, 0.9715, 0.9165], ["O", 0.42, 0.0222, 0.7658], ["O", 0.4471, 0.5147, 0.8739], ["O", 0.1165, 0.4513, 0.919], ["O", 0.1073, 0.9897, 0.6343], ["B", 0.1486, 0.6354, 0.8524], ["O", 0.537, 0.3652, 0.7822], ["O", 0.3594, 0.9032, 0.8099], ["O", 0.6299, 0.4308, 0.722], ["O", 0.7197, 0.285, 0.7463], ["O", 0.3057, 0.9528, 0.7217], ["O", 0.2079, 0.8001, 0.6294], ["O", 0.6333, 0.0882, 0.7078], ["B", 0.4652, 0.6872, 0.9518], ["O", 0.926, 0.1016, 0.9369], ["Ti", 0.7263, 0.2107, 0.7797], ["B", 0.658, 0.5312, 0.7011], ["B", 0.3269, 0.8901, 0.838], ["Ti", 0.9865, 0.2985, 0.6522], ["O", 0.7152, 0.0735, 0.9177], ["B", 0.1907, 0.4455, 0.6975], ["Ti", 0.0059, 0.4492, 0.8054], ["O", 0.5839, 0.4133, 0.8399], ["O", 0.946, 0.4403, 0.6313], ["O", 0.5426, 0.4586, 0.926], ["O", 0.6573, 0.349, 0.6313], ["O", 0.6944, 0.041, 0.7652], ["O", 0.528, 0.7974, 0.7329], ["O", 0.373, 0.2106, 0.9605], ["B", 0.1479, 0.567, 0.9031], ["B", 0.8712, 0.7745, 0.9063], ["O", 0.4912, 0.6922, 0.924], ["Ti", 0.4564, 0.3259, 0.6594], ["Ti", 0.8131, 0.4737, 0.6508], ["O", 0.7894, 0.172, 0.9628], ["O", 0.474, 0.9477, 0.9045], ["O", 0.8255, 0.9729, 0.7186]]}, "structure_after_r2scan": {"lattice_angstrom": [[9.567, 5.524, 0.0], [-9.567, 5.524, 0.0], [0.0, 0.0, 47.404]], "sites_fractional": [["Ga", 0.9947, 0.4948, 0.5925], ["Ga", 0.1703, 0.8292, 0.5923], ["Ga", 0.0001, 0.9947, 0.5949], ["Ga", 0.1624, 0.3288, 0.5913], ["Ga", 0.3332, 0.6601, 0.5914], ["Ga", 0.3343, 0.1643, 0.5916], ["Ga", 0.4989, 0.4936, 0.5885], ["Ga", 0.6777, 0.8303, 0.5941], ["Ga", 0.5076, 0.9999, 0.5916], ["Ga", 0.6645, 0.3332, 0.5923], ["Ga", 0.8355, 0.6658, 0.5903], ["Ga", 0.8318, 0.1687, 0.5901], ["N", 0.1653, 0.6604, 0.5793], ["N", 0.3368, 0.9968, 0.5796], ["N", 0.1654, 0.1623, 0.5792], ["N", 0.3307, 0.4929, 0.5774], ["N", 0.5027, 0.8288, 0.5792], ["N", 0.4988, 0.3278, 0.5772], ["N", 0.6671, 0.6632, 0.5781], ["N", 0.834, 0.0028, 0.5787], ["N", 0.6667, 0.1701, 0.5775], ["N", 0.8318, 0.4963, 0.5777], ["N", 0.0069, 0.8323, 0.5782], ["N", 0.9987, 0.3331, 0.5776], ["Ga", 0.166, 0.6656, 0.5376], ["Ga", 0.3339, 0.9994, 0.5377], ["Ga", 0.1658, 0.1656, 0.5378], ["Ga", 0.3323, 0.4989, 0.5366], ["Ga", 0.5008, 0.8328, 0.5379], ["Ga", 0.5002, 0.3321, 0.5365], ["Ga", 0.6672, 0.6674, 0.5369], ["Ga", 0.8334, 1.0, 0.5376], ["Ga", 0.6667, 0.1677, 0.5369], ["Ga", 0.8331, 0.4991, 0.537], ["Ga", 0.0014, 0.8341, 0.5374], ["Ga", 0.9998, 0.3337, 0.5368], ["N", 0.0, 0.5, 0.5236], ["N", 0.1667, 0.8333, 0.5236], ["N", 0.0, 0.0, 0.5236], ["N", 0.1667, 0.3333, 0.5236], ["N", 0.3333, 0.6667, 0.5236], ["N", 0.3333, 0.1667, 0.5236], ["N", 0.5, 0.5, 0.5236], ["N", 0.6667, 0.8333, 0.5236], ["N", 0.5, 0.0, 0.5236], ["N", 0.6667, 0.3333, 0.5236], ["N", 0.8333, 0.6667, 0.5236], ["N", 0.8333, 0.1667, 0.5236], ["Ga", 0.0, 0.5, 0.4823], ["Ga", 0.1667, 0.8333, 0.4823], ["Ga", 0.0, 0.0, 0.4823], ["Ga", 0.1667, 0.3333, 0.4823], ["Ga", 0.3333, 0.6667, 0.4823], ["Ga", 0.3333, 0.1667, 0.4823], ["Ga", 0.5, 0.5, 0.4823], ["Ga", 0.6667, 0.8333, 0.4823], ["Ga", 0.5, 0.0, 0.4823], ["Ga", 0.6667, 0.3333, 0.4823], ["Ga", 0.8333, 0.6667, 0.4823], ["Ga", 0.8333, 0.1667, 0.4823], ["N", 0.1667, 0.6667, 0.4688], ["N", 0.3333, 1.0, 0.4688], ["N", 0.1667, 0.1667, 0.4688], ["N", 0.3333, 0.5, 0.4688], ["N", 0.5, 0.8333, 0.4688], ["N", 0.5, 0.3333, 0.4688], ["N", 0.6667, 0.6667, 0.4688], ["N", 0.8333, 1.0, 0.4688], ["N", 0.6667, 0.1667, 0.4688], ["N", 0.8333, 0.5, 0.4688], ["N", 0.0, 0.8333, 0.4688], ["N", 1.0, 0.3333, 0.4688], ["Ga", 0.1667, 0.6667, 0.4275], ["Ga", 0.3333, 1.0, 0.4275], ["Ga", 0.1667, 0.1667, 0.4275], ["Ga", 0.3333, 0.5, 0.4275], ["Ga", 0.5, 0.8333, 0.4275], ["Ga", 0.5, 0.3333, 0.4275], ["Ga", 0.6667, 0.6667, 0.4275], ["Ga", 0.8333, 1.0, 0.4275], ["Ga", 0.6667, 0.1667, 0.4275], ["Ga", 0.8333, 0.5, 0.4275], ["Ga", 0.0, 0.8333, 0.4275], ["Ga", 1.0, 0.3333, 0.4275], ["N", 0.0, 0.5, 0.414], ["N", 0.1667, 0.8333, 0.414], ["N", 0.0, 0.0, 0.414], ["N", 0.1667, 0.3333, 0.414], ["N", 0.3333, 0.6667, 0.414], ["N", 0.3333, 0.1667, 0.414], ["N", 0.5, 0.5, 0.414], ["N", 0.6667, 0.8333, 0.414], ["N", 0.5, 0.0, 0.414], ["N", 0.6667, 0.3333, 0.414], ["N", 0.8333, 0.6667, 0.414], ["N", 0.8333, 0.1667, 0.414], ["Ga", 0.0, 0.5, 0.3727], ["Ga", 0.1667, 0.8333, 0.3727], ["Ga", 0.0, 0.0, 0.3727], ["Ga", 0.1667, 0.3333, 0.3727], ["Ga", 0.3333, 0.6667, 0.3727], ["Ga", 0.3333, 0.1667, 0.3727], ["Ga", 0.5, 0.5, 0.3727], ["Ga", 0.6667, 0.8333, 0.3727], ["Ga", 0.5, 0.0, 0.3727], ["Ga", 0.6667, 0.3333, 0.3727], ["Ga", 0.8333, 0.6667, 0.3727], ["Ga", 0.8333, 0.1667, 0.3727], ["N", 0.1667, 0.6667, 0.3592], ["N", 0.3333, 1.0, 0.3592], ["N", 0.1667, 0.1667, 0.3592], ["N", 0.3333, 0.5, 0.3592], ["N", 0.5, 0.8333, 0.3592], ["N", 0.5, 0.3333, 0.3592], ["N", 0.6667, 0.6667, 0.3592], ["N", 0.8333, 1.0, 0.3592], ["N", 0.6667, 0.1667, 0.3592], ["N", 0.8333, 0.5, 0.3592], ["N", 0.0, 0.8333, 0.3592], ["N", 1.0, 0.3333, 0.3592], ["H", 0.3333, 1.0, 0.3377], ["H", 0.1667, 0.1667, 0.3377], ["H", 0.3333, 0.5, 0.3377], ["H", 0.5, 0.8333, 0.3377], ["H", 0.6667, 0.6667, 0.3377], ["H", 0.6667, 0.1667, 0.3377], ["H", 0.8333, 0.5, 0.3377], ["H", 0.0, 0.8333, 0.3377], ["H", 1.0, 0.3333, 0.3377], ["Ga", 0.0007, 0.4994, 0.9999], ["Ga", 0.1679, 0.8386, 0.0009], ["Ga", 0.9981, 0.9995, 0.9982], ["Ga", 0.1638, 0.3394, 0.9993], ["Ga", 0.3337, 0.6737, 0.0002], ["Ga", 0.3362, 0.1758, 0.9987], ["Ga", 0.5059, 0.5166, 0.0021], ["Ga", 0.6574, 0.8216, 0.0015], ["Ga", 0.4975, 0.0041, 0.9991], ["Ga", 0.6671, 0.3377, 0.001], ["Ga", 0.8418, 0.6678, 0.0018], ["Ga", 0.8268, 0.1673, 0.9999], ["N", 0.1663, 0.6688, 0.0135], ["N", 0.3328, 0.0072, 0.0132], ["N", 0.1649, 0.1711, 0.0114], ["N", 0.3339, 0.5056, 0.0133], ["N", 0.5004, 0.8391, 0.014], ["N", 0.5008, 0.3441, 0.0135], ["N", 0.6778, 0.6691, 0.0156], ["N", 0.8275, 0.9967, 0.0114], ["N", 0.6608, 0.1681, 0.014], ["N", 0.837, 0.4988, 0.0144], ["N", 0.0035, 0.8388, 0.0143], ["N", 0.9953, 0.3317, 0.0138], ["Ga", 0.1664, 0.6667, 0.0547], ["Ga", 0.3336, 0.0012, 0.0544], ["Ga", 0.1665, 0.1672, 0.0536], ["Ga", 0.3329, 0.5004, 0.0547], ["Ga", 0.4999, 0.8348, 0.0549], ["Ga", 0.5, 0.3344, 0.0547], ["Ga", 0.6686, 0.6668, 0.056], ["Ga", 0.8329, 0.9997, 0.0539], ["Ga", 0.6654, 0.1664, 0.0547], ["Ga", 0.834, 0.4994, 0.0551], ["Ga", 0.0008, 0.8344, 0.0549], ["Ga", 0.9992, 0.3332, 0.0547], ["N", 0.0, 0.5, 0.0683], ["N", 0.1667, 0.8333, 0.0683], ["N", 0.0, 0.0, 0.0683], ["N", 0.1667, 0.3333, 0.0683], ["N", 0.3333, 0.6667, 0.0683], ["N", 0.3333, 0.1667, 0.0683], ["N", 0.5, 0.5, 0.0683], ["N", 0.6667, 0.8333, 0.0683], ["N", 0.5, 0.0, 0.0683], ["N", 0.6667, 0.3333, 0.0683], ["N", 0.8333, 0.6667, 0.0683], ["N", 0.8333, 0.1667, 0.0683], ["Ga", 0.0, 0.5, 0.1096], ["Ga", 0.1667, 0.8333, 0.1096], ["Ga", 0.0, 0.0, 0.1096], ["Ga", 0.1667, 0.3333, 0.1096], ["Ga", 0.3333, 0.6667, 0.1096], ["Ga", 0.3333, 0.1667, 0.1096], ["Ga", 0.5, 0.5, 0.1096], ["Ga", 0.6667, 0.8333, 0.1096], ["Ga", 0.5, 0.0, 0.1096], ["Ga", 0.6667, 0.3333, 0.1096], ["Ga", 0.8333, 0.6667, 0.1096], ["Ga", 0.8333, 0.1667, 0.1096], ["N", 0.1667, 0.6667, 0.1231], ["N", 0.3333, 1.0, 0.1231], ["N", 0.1667, 0.1667, 0.1231], ["N", 0.3333, 0.5, 0.1231], ["N", 0.5, 0.8333, 0.1231], ["N", 0.5, 0.3333, 0.1231], ["N", 0.6667, 0.6667, 0.1231], ["N", 0.8333, 1.0, 0.1231], ["N", 0.6667, 0.1667, 0.1231], ["N", 0.8333, 0.5, 0.1231], ["N", 0.0, 0.8333, 0.1231], ["N", 1.0, 0.3333, 0.1231], ["Ga", 0.1667, 0.6667, 0.1644], ["Ga", 0.3333, 1.0, 0.1644], ["Ga", 0.1667, 0.1667, 0.1644], ["Ga", 0.3333, 0.5, 0.1644], ["Ga", 0.5, 0.8333, 0.1644], ["Ga", 0.5, 0.3333, 0.1644], ["Ga", 0.6667, 0.6667, 0.1644], ["Ga", 0.8333, 1.0, 0.1644], ["Ga", 0.6667, 0.1667, 0.1644], ["Ga", 0.8333, 0.5, 0.1644], ["Ga", 0.0, 0.8333, 0.1644], ["Ga", 1.0, 0.3333, 0.1644], ["N", 0.0, 0.5, 0.1779], ["N", 0.1667, 0.8333, 0.1779], ["N", 0.0, 0.0, 0.1779], ["N", 0.1667, 0.3333, 0.1779], ["N", 0.3333, 0.6667, 0.1779], ["N", 0.3333, 0.1667, 0.1779], ["N", 0.5, 0.5, 0.1779], ["N", 0.6667, 0.8333, 0.1779], ["N", 0.5, 0.0, 0.1779], ["N", 0.6667, 0.3333, 0.1779], ["N", 0.8333, 0.6667, 0.1779], ["N", 0.8333, 0.1667, 0.1779], ["Ga", 0.0, 0.5, 0.2192], ["Ga", 0.1667, 0.8333, 0.2192], ["Ga", 0.0, 0.0, 0.2192], ["Ga", 0.1667, 0.3333, 0.2192], ["Ga", 0.3333, 0.6667, 0.2192], ["Ga", 0.3333, 0.1667, 0.2192], ["Ga", 0.5, 0.5, 0.2192], ["Ga", 0.6667, 0.8333, 0.2192], ["Ga", 0.5, 0.0, 0.2192], ["Ga", 0.6667, 0.3333, 0.2192], ["Ga", 0.8333, 0.6667, 0.2192], ["Ga", 0.8333, 0.1667, 0.2192], ["N", 0.1667, 0.6667, 0.2327], ["N", 0.3333, 1.0, 0.2327], ["N", 0.1667, 0.1667, 0.2327], ["N", 0.3333, 0.5, 0.2327], ["N", 0.5, 0.8333, 0.2327], ["N", 0.5, 0.3333, 0.2327], ["N", 0.6667, 0.6667, 0.2327], ["N", 0.8333, 1.0, 0.2327], ["N", 0.6667, 0.1667, 0.2327], ["N", 0.8333, 0.5, 0.2327], ["N", 0.0, 0.8333, 0.2327], ["N", 1.0, 0.3333, 0.2327], ["H", 0.3333, 1.0, 0.2542], ["H", 0.1667, 0.1667, 0.2542], ["H", 0.3333, 0.5, 0.2542], ["H", 0.5, 0.8333, 0.2542], ["H", 0.6667, 0.6667, 0.2542], ["H", 0.6667, 0.1667, 0.2542], ["H", 0.8333, 0.5, 0.2542], ["H", 0.0, 0.8333, 0.2542], ["H", 1.0, 0.3333, 0.2542], ["O", 0.9199, 0.271, 0.791], ["O", 0.8806, 0.6541, 0.9648], ["O", 0.954, 0.7256, 0.9107], ["Ti", 0.8996, 0.8656, 0.718], ["Ti", 0.0796, 0.6938, 0.7532], ["B", 0.8101, 0.1259, 0.9395], ["B", 0.5934, 0.0811, 0.9129], ["O", 0.1684, 0.821, 0.9617], ["O", 0.1094, 0.3015, 0.629], ["O", 0.2585, 0.9818, 0.6664], ["Ti", 0.6678, 0.2771, 0.7081], ["B", 0.8676, 0.7455, 0.7765], ["O", 0.1816, 0.357, 0.7126], ["B", 0.2388, 0.0893, 0.6487], ["O", 0.5983, 0.7688, 0.6313], ["O", 0.2969, 0.6082, 0.7033], ["O", 0.9754, 0.2028, 0.7481], ["Ti", 0.4408, 0.5911, 0.648], ["B", 0.4641, 0.0372, 0.7945], ["O", 0.2593, 0.1911, 0.6712], ["O", 0.3601, 0.0052, 0.8535], ["O", 0.2814, 0.3236, 0.827], ["O", 0.969, 0.6583, 0.6729], ["O", 0.1482, 0.4353, 0.8175], ["O", 0.9559, 0.7126, 0.7223], ["Ti", 0.4997, 0.6649, 0.7152], ["O", 0.6622, 0.3582, 0.9629], ["O", 0.767, 0.6579, 0.7954], ["O", 0.0841, 0.0315, 0.7155], ["O", 0.8097, 0.1681, 0.6301], ["O", 0.4839, 0.4737, 0.6277], ["O", 0.8474, 0.8204, 0.7564], ["B", 0.0072, 0.675, 0.6997], ["O", 0.3134, 0.606, 0.6293], ["B", 0.008, 0.2401, 0.7752], ["B", 0.616, 0.8379, 0.6566], ["O", 0.38, 0.2369, 0.8808], ["O", 0.7365, 0.6921, 0.8944], ["O", 0.0568, 0.5383, 0.7697], ["Ti", 0.6818, 0.9987, 0.7316], ["O", 0.4419, 0.5302, 0.7426], ["O", 0.5823, 0.1484, 0.8046], ["B", 0.3384, 0.9464, 0.749], ["Ti", 0.5235, 0.2997, 0.9394], ["O", 0.8981, 0.8478, 0.6789], ["B", 0.6843, 0.0577, 0.64], ["O", 0.5566, 0.6831, 0.9711], ["O", 0.493, 0.2327, 0.6883], ["O", 0.3448, 0.2314, 0.7338], ["Ti", 0.3297, 0.8761, 0.9352], ["Ti", 0.0156, 0.6791, 0.9423], ["B", 0.1075, 0.4533, 0.9477], ["O", 0.8061, 0.367, 0.6833], ["O", 0.5567, 0.0169, 0.6292], ["O", 0.6662, 0.5075, 0.6738], ["O", 0.6745, 0.6706, 0.7095], ["O", 0.5665, 0.193, 0.9114], ["O", 0.2611, 0.8118, 0.7581], ["O", 0.2798, 0.778, 0.6722], ["O", 0.1186, 0.659, 0.7098], ["Ti", 0.5538, 0.5977, 0.9038], ["Ti", 0.3858, 0.0772, 0.8887], ["O", 0.3557, 0.7044, 0.961], ["O", 0.2877, 0.7675, 0.8493], ["B", 0.9374, 0.9896, 0.9378], ["O", 0.959, 0.1932, 0.6813], ["O", 0.3602, 0.1791, 0.6309], ["O", 0.9854, 0.9555, 0.961], ["Ti", 0.4818, 0.3945, 0.7476], ["O", 0.413, 0.4622, 0.6773], ["B", 0.1849, 0.3373, 0.8114], ["O", 0.116, 0.4621, 0.6752], ["Ti", 0.6836, 0.477, 0.8071], ["Ti", 0.0328, 0.1743, 0.7133], ["B", 0.2327, 0.6843, 0.693], ["O", 0.5315, 0.7441, 0.6765], ["O", 0.1601, 0.3876, 0.9627], ["O", 0.125, 0.2519, 0.788], ["O", 0.695, 0.9758, 0.6608], ["O", 0.8951, 0.9073, 0.9143], ["O", 0.8546, 0.6415, 0.6284], ["Ti", 0.9602, 0.8262, 0.6462], ["Ti", 0.2999, 0.1131, 0.7045], ["O", 0.8615, 0.8694, 0.6214], ["Ti", 0.414, 0.3697, 0.8543], ["O", 0.8082, 0.4116, 0.8037], ["O", 0.0609, 0.6101, 0.8317], ["O", 0.1879, 0.7023, 0.9163], ["O", 0.9961, 0.7521, 0.7777], ["B", 0.236, 0.8551, 0.6562], ["O", 0.0296, 0.5119, 0.9597], ["O", 0.1374, 0.5615, 0.8746], ["O", 0.4586, 0.9847, 0.9608], ["O", 0.2674, 0.9844, 0.9163], ["O", 0.4332, 0.0474, 0.7664], ["O", 0.4396, 0.5197, 0.8737], ["O", 0.1252, 0.4643, 0.9189], ["O", 0.11, 0.0163, 0.6341], ["B", 0.1627, 0.6482, 0.8519], ["O", 0.5439, 0.3848, 0.782], ["O", 0.381, 0.9185, 0.8095], ["O", 0.6311, 0.446, 0.722], ["O", 0.726, 0.3036, 0.7465], ["O", 0.319, 0.976, 0.722], ["O", 0.1632, 0.805, 0.6317], ["O", 0.6362, 0.0995, 0.7087], ["B", 0.468, 0.6948, 0.9515], ["O", 0.9221, 0.1058, 0.938], ["Ti", 0.7329, 0.2294, 0.7795], ["B", 0.6609, 0.5452, 0.7009], ["B", 0.3427, 0.8965, 0.8372], ["Ti", 0.9913, 0.3139, 0.6515], ["O", 0.7184, 0.0912, 0.9171], ["B", 0.1938, 0.4626, 0.6969], ["Ti", 0.0105, 0.4724, 0.8055], ["O", 0.5889, 0.4338, 0.8397], ["O", 0.9466, 0.4483, 0.6312], ["O", 0.5303, 0.4589, 0.9264], ["O", 0.6568, 0.3571, 0.6316], ["O", 0.7005, 0.057, 0.7668], ["O", 0.5363, 0.817, 0.7331], ["O", 0.3724, 0.2113, 0.9609], ["B", 0.1552, 0.5789, 0.9029], ["B", 0.8638, 0.7751, 0.9069], ["O", 0.4939, 0.7008, 0.9235], ["Ti", 0.4624, 0.3406, 0.6591], ["Ti", 0.8139, 0.4825, 0.6513], ["O", 0.7852, 0.1763, 0.9633], ["O", 0.4758, 0.9588, 0.9046], ["O", 0.8296, 0.9853, 0.7173]]}, "definitions": "The barrier for holes is the channel's valence edge less the insulator's, and that for electrons is the insulator's conduction edge less the channel's. By our own rule, the glass's valence edge passes over one filled level for every 20 anions, which in oxides usually puts it 0.2 to 0.7 eV under the highest, and with nitrogen can put it further. Its conduction edge passes over up to as many empty levels that are spread over fewer than ten atoms.", "run_times": ["r²SCAN and HSE06 on the channel's crystal (4 atoms): 11 s on 16 vCPUs (Intel Xeon).", "melt, quench and vibrations of the glass with PET-MAD, 6 runs (110 atoms): 1,914 to 2,860 s each on 4 vCPUs (AMD EPYC).", "r²SCAN relaxation of the glass in the DFT code, 6 runs (110 atoms): 242 to 987 s each on 16 vCPUs (AMD EPYC, Intel Xeon).", "levels of the glass in the DFT code, once with HSE06 and twice with dielectric-dependent PBE0, 6 runs (110 atoms): 272 to 730 s each on 16 vCPUs (AMD EPYC, Intel Xeon).", "melt and quench of the insulator on the channel with PET-MAD, 10 runs (298 atoms): 1,290 to 2,021 s each on 16 vCPUs (AMD EPYC).", "r²SCAN relaxation of the stack in the DFT code, 10 runs (388 atoms): 454 to 888 s each on 16 vCPUs (AMD EPYC)."]}